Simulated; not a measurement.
{"formula": "Fe2MnSi", "space_group": "Fm-3m", "property": "magnetic ground state among collinear orders", "method": {"name": "r²SCAN", "program": "dft", "known_error": "On metals of V to Ni other than oxides and halides in our tests, it told rightly whether a magnet has a net moment or is an antiferromagnet in 82 of 96, made strong magnets' net moments 14% too large on average, and gave moments to 13 of 22 that have no magnetic order."}, "notes": ["The moments are spins alone, and a site's is that within a sphere whose radius is about 0.4 of its atom's shortest bond.", "A real form can lie above another if it is made at high pressure or temperature. DFT can also misrank two forms, as r²SCAN puts rutile above anatase, and hcp Co above bcc.", "r²SCAN puts the magnetic metals Cr, Fe and Co too low in energy beside many of their compounds, so one that has been made can seem unstable, most of all where that element is among its competing phases.", "r²SCAN can give a metal moments that are too large, or that the real one lacks, and can choose the wrong order."], "caution": "Some of these results are doubtful; see the notes after them.", "structure": {"cell": {"a": 5.57}, "sites": [["Fe", "8c", 0.25, 0.25, 0.25], ["Mn", "4a", 0, 0, 0], ["Si", "4b", 0.5, 0.5, 0.5]], "relaxed_in": "r²SCAN", "starting_structure": "a calculated one from the Materials Project"}, "values": {"magnetic_order": "antiferromagnetic", "kind_of_order_is_decided_in_this_method": true, "net_moment_μB_per_formula_unit": 0.0, "site_moments_μB": {"Fe": [0.89, -0.89], "Mn": [2.76, -2.76]}, "list_of_orders": [{"order": "the ground state's order (spins opposed in 1/4 of the Fe–Mn pairs at 2.40 Å and half of the Fe–Fe pairs at 2.77 Å)", "energy_meV_per_magnetic_atom": -43}, {"order": "spins opposed in half of the Fe–Mn pairs at 2.40 Å and 2/3 of the Fe–Fe pairs at 2.77 Å (1.2 μB on Fe)", "energy_meV_per_magnetic_atom": -12.6}, {"order": "spins opposed in half of the Fe–Mn pairs at 2.40 Å and 1/3 of the Fe–Fe pairs at 2.77 Å (1.7 μB on Fe)", "energy_meV_per_magnetic_atom": -11.6}, {"order": "parallel spins (0.1 μB on Fe)", "energy_meV_per_magnetic_atom": 0}]}, "measured": ["Measured: saturation moment per atom 0.4625 μB (2 K, spontaneous magnetization).", "Measured: saturation moment per atom 0.575 μB (saturation magnetization)."], "ground_state": {"method": "r²SCAN", "program": "dft", "energy_above_hull_meV_per_atom": 84}, "notes_on_the_results": {"notes": ["By their coarse meshes of k-points, the list's energies can be several meV off.", "Another structure of this formula, one built by analogy with a form of Fe₂CoSi, in space group F-43m, lies 6 meV per atom below the crystal.", "Spins are opposed in 1/4 of the Fe–Mn pairs at 2.41 Å and in half of the Fe–Fe pairs at 2.78 Å.", "This is the lowest state found from 13 collinear starts. The list's distances and energies, per Fe or Mn atom, are from rougher runs with fewer k-points, on the structure relaxed from parallel spins. With the two compared states relaxed and with the full k-points, this state lies 50 meV per Fe or Mn atom below parallel spins. The list leaves out the state without moments, which lies at +545.", "In its magnetic order, a distortion strains the crystal by up to 0.4% and shifts atoms by up to 0.03 Å, which is averaged out in the structure that is given."]}}